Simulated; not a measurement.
{"material": "amorphous Hf₆₄Al₂₉Zr₇ oxide", "nominal_atomic_percent": {"Al": 10.16, "Hf": 22.42, "O": 64.97, "Zr": 2.45}, "how_its_cells_were_made": "The learned potential PET-MAD-S 1.6 cooled 6 melts of about 99 atoms (starting temperature 4000 to 4400 K) at 87 to 98 K/ps, with its pressure corrected to DFT's, to 45% of their starting temperature, and then to 300 K in a few ps. VASP, in r²SCAN+rVV10 without spin, then relaxed each glass's atoms and volume at 0 K. Springs kept the hot anions from pairing. So fast a quench leaves more disorder than a real glass has, and the composition may really crystallise or unmix.", "cell": "Number 6 of 6. One cell's values scatter about the glass's.", "atoms_in_the_cell": {"Al": 10, "Hf": 22, "O": 65, "Zr": 3}, "structure": {"method": "A learned potential's quench, last relaxed in r²SCAN+rVV10 by our DFT code.", "cubic_cell_side_angstrom": 10.61, "positions_angstrom": {"Al": [[6.42, 6.69, 3.72], [5.17, 1.59, 6.19], [2.81, 1.86, 3.88], [6.25, 2.98, 8.94], [5.83, 1.96, 3.22], [10.14, 8.8, 6.68], [0.77, 5.21, 2.55], [8.91, 6.17, 1.5], [8.68, 3.53, 2.97], [1.1, 5.87, 10.28]], "Hf": [[6.4, 4.77, 1.04], [2.3, 0.13, 6.3], [3.54, 5.01, 5.08], [5.07, 8.49, 10.14], [0.8, 1.87, 1.24], [2.39, 2.69, 8.27], [7.72, 9.68, 2.48], [8.29, 2.02, 0.42], [10.44, 2.79, 5.75], [4.01, 5.17, 9.93], [1.1, 5.4, 7.42], [3.94, 7.96, 7.21], [4.29, 2.02, 0.33], [8.25, 8.69, 10.24], [1.37, 9.04, 9.51], [3.48, 7.0, 2.09], [5.19, 9.53, 4.56], [9.78, 0.95, 8.33], [9.32, 6.28, 5.23], [8.49, 4.96, 9.14], [1.57, 7.81, 4.8], [3.13, 10.12, 1.73]], "O": [[3.86, 0.71, 4.81], [9.59, 5.11, 3.04], [2.32, 2.11, 10.39], [0.39, 3.31, 7.61], [9.5, 2.22, 2.11], [5.01, 9.35, 8.31], [8.18, 2.85, 9.05], [6.28, 2.06, 10.47], [0.16, 7.14, 6.55], [10.43, 9.56, 8.21], [0.16, 6.27, 1.2], [7.42, 5.83, 4.83], [4.71, 6.25, 3.6], [8.25, 0.05, 0.75], [6.31, 4.72, 9.55], [4.32, 1.56, 2.33], [8.11, 10.32, 8.66], [0.16, 4.87, 5.55], [1.48, 7.13, 9.06], [7.23, 6.0, 2.31], [5.79, 2.61, 4.83], [8.75, 7.98, 1.8], [4.3, 6.84, 8.83], [6.96, 3.09, 2.38], [1.26, 0.97, 7.95], [1.15, 3.64, 1.95], [8.52, 8.31, 6.27], [3.26, 8.98, 5.36], [5.06, 6.51, 0.71], [3.13, 8.39, 0.41], [2.16, 4.66, 9.17], [8.31, 6.54, 10.43], [10.35, 7.46, 3.95], [4.58, 3.97, 1.01], [4.34, 3.18, 9.12], [4.37, 8.91, 2.74], [10.15, 1.69, 10.22], [8.65, 3.31, 4.73], [2.61, 4.13, 6.72], [6.24, 2.61, 7.26], [1.94, 8.49, 2.82], [1.29, 10.21, 0.71], [6.05, 0.05, 6.11], [1.43, 1.74, 5.15], [3.29, 3.48, 3.99], [2.51, 9.28, 7.8], [2.58, 5.8, 0.73], [8.42, 4.24, 0.7], [6.76, 8.4, 3.77], [2.61, 6.61, 6.2], [6.42, 0.32, 3.37], [5.22, 5.02, 6.07], [3.66, 1.5, 7.17], [9.62, 10.09, 2.98], [6.56, 8.89, 0.78], [0.72, 9.52, 5.59], [1.92, 0.94, 2.67], [10.4, 5.32, 9.15], [8.35, 5.05, 7.13], [4.31, 10.58, 0.16], [9.35, 1.35, 6.5], [5.57, 8.09, 6.04], [2.08, 6.02, 3.52], [6.93, 7.96, 8.91], [10.27, 8.58, 10.54]], "Zr": [[0.03, 8.78, 2.0], [6.93, 4.06, 5.91], [6.94, 9.22, 7.32]]}}, "density": {"method": "The volume that VASP's r²SCAN+rVV10 gave after the learned potential's quench.", "known_error": "It was 4% from the measured density (root mean square) in 45 oxide glasses and dense films.", "g_per_cm3": 7.66}, "thermal_conductivity": {"method": "Calculated by the harmonic theory of Allen and Feldman, in r²SCAN+rVV10 without spin, by our plane-wave PAW DFT code. That relaxed the cell's atoms again at its volume, to 0.003 eV/Å, and found its force constants by perturbation theory, at 500 eV and Γ. They were interpolated to 4×4×4 wavevectors, with the long-ranged forces of the Born charges. A mode's diffusivity sums its couplings to the others by the heat flux, and we gave that sum's delta function a Gaussian's standard deviation of 1.3 meV, which is four spacings of the lower half of the modes. The modes have Bose–Einstein statistics, and the structure is frozen at every temperature. Anharmonicity, the long free paths of sound waves, any electrons' heat and a film's interfaces are left out.", "known_error": "It usually reads low, and it failed its check on films. For about 55 bulk oxide glasses at room temperature, it gave a median 0.8 of the measured value, and 0.65 to 1.1 for eight in ten. About a quarter of those were measured as diffusivities, which we multiplied by our own heat capacities. For 19 oxide and nitride films the median was 0.8 too, but that range was 0.5 to 1.6, and it predicted the changes between one laboratory's films no better than assuming none. In–Zn and In–Ga–Zn oxides read 0.45 to 0.75, and no oxide of Hf or Zr could be checked. Other temperatures are nearly unchecked, and the cold values can be much lower still, as Si₃N₄'s was at 100 K.", "at_300_k_w_per_m_k": 0.84, "along_x_y_and_z_at_300_k_w_per_m_k": [0.916, 0.772, 0.832], "by_temperature_w_per_m_k": {"100 K": 0.376, "150 K": 0.54, "200 K": 0.671, "250 K": 0.769, "300 K": 0.84, "400 K": 0.931, "500 K": 0.982, "600 K": 1.01}}, "dielectric_response": {"method": "Perturbation theory in r²SCAN+rVV10 by our DFT code, on a shifted 2×2×2 mesh, with the ions' part from the harmonic modes at Γ. One soft mode can dominate that part in a cell.", "known_error": "These weren't themselves checked against measurements. In 356 oxide cells both constants were a median 2% above those of a method in VASP, whose static constant erred by about 25% against measured oxides. That one was 1.6 to 1.8 times too high for five of nine films with much La or Zr, and only 0.4 to 0.6 of the four highest measured constants, those of Nb₂O₅, SrTa₂O₆, LaLuO₃ and a bismuth borate.", "electronic_dielectric_constant": 3.99, "static_dielectric_constant": 18.2, "mean_born_charges_e": {"Al": 3.03, "Hf": 4.81, "O": -2.32, "Zr": 4.88}}, "run_times": ["r²SCAN+rVV10 relaxation, perturbation theory with a field and Allen–Feldman sums in our DFT code (100 atoms): 597 s on 16 vCPUs (AMD EPYC)."]}